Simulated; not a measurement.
{"material": "amorphous Zn₅₀Sn₂₉Ga₂₁ oxide", "family": "amorphous oxide semiconductors", "design": {"base": "Zn", "second": "Ga", "second_percent": 21, "third": "Sn", "third_percent": 29, "fourth": null, "fourth_percent": 0}, "nominal_atomic_percent": {"Ga": 8.77, "O": 58.25, "Sn": 12.11, "Zn": 20.88}, "method": "One cell of this glass, which learned potentials quenched from the melt and DFT then relaxed. One cell's values scatter about the glass's. Springs kept the hot anions from pairing. So fast a quench leaves more disorder than a real glass has, and the composition may really crystallise or unmix. VASP then calculated the cells in r²SCAN+rVV10 at one k-point, without spin. A cell counts as relaxed if no force is over 0.15 eV/Å. A learned potential proposes how the ions follow a strain or a field, and directions in which it slides are pinned. That can leave one cell's modulus a fifth too high. The moduli are Voigt's averages, an upper bound. Neighbours are counted within 1.32 times the cation's usual distance to its three nearest anions, and their means are over the cations. The mean bond length averages each kind of bond's median. The formation energy is from the elements' crystals and molecules, whose runs had their own cutoff and k-meshes, with no correction. The electrons' responses are plain r²SCAN's. ε∞ is from our DFT code, by perturbation theory on a 3×3×3 mesh, with the cells as VASP had relaxed them. The ions' part of κ is VASP's, with Born charges from a finite field at one k-point. The spectrum is VASP's, of independent electrons on a 3×3×3 mesh, with the empty bands raised by HSE06's shift. Tauc's line is fitted where α is 30,000 to 200,000 per cm, and no gap is given where it ends well below the cells' lowest transitions. The index is at 633 nm, from our DFT code's ε∞, with that spectrum's dispersion.", "check_against_measurements": {"summary": "Against measurements on dense films and bulk glasses of oxides and oxynitrides, this method's mean error, and its root-mean-square error in a change, were: density 1% low and 5% (45 cases); Young's modulus 18% low and 21% (29 cases); index 1% high and 3% (34 cases); dielectric constant κ 3% low and 37% (76 cases); Tauc gap 13% low and 23% (31 cases, and 1 with no value). Over amorphous materials of all sorts, they were 1% high and 2% for 50 bond lengths, and 1% high and 13% for 53 coordination numbers. No formation energy or thermal conductivity was compared. Those cases had ε∞ from VASP's finite field at one k-point, so the index and κ with our DFT code's ε∞ haven't been compared with measurements.", "properties": {"density": {"bar": "met", "least_change_taken_as_resolved": "12%"}, "Young's modulus": {"bar": "missed, with an error in a change of 21% (23% among films), against a bar of 11% and 64% for predicting no change", "least_change_taken_as_resolved": "26%"}, "refractive index": {"bar": "missed, with an error in a change of 4.1% among films, against a bar of 3.5% and 19% for predicting no change", "least_change_taken_as_resolved": "7%"}, "dielectric constant κ": {"bar": "missed, with an error in a change of 37% (45% among films), against a bar of 15% and 90% for predicting no change", "least_change_taken_as_resolved": "57%"}, "mean bond length": {"bar": "missed, with an error in a change of 2.7% among films, against a bar of 2% and 22% for predicting no change", "least_change_taken_as_resolved": "4%"}, "mean coordination number": {"bar": "missed, with an error in a change of 13% (15% among films), against a bar of 10% and 69% for predicting no change", "least_change_taken_as_resolved": "17%"}}}, "atoms_in_the_cell": {"Ga": 8, "O": 57, "Sn": 12, "Zn": 21}, "density_g_per_cm3": 6.024, "youngs_modulus_gpa": 120.341, "mean_coordination": 4.927, "mean_bond_length_angstrom": 2.013, "formation_energy_ev_per_atom": -1.733, "static_dielectric_constant": 13.798, "refractive_index": 2.075, "bulk_modulus_gpa": 111.231, "shear_modulus_gpa": 45.594, "electronic_dielectric_constant": 4.116, "hse06_gap_between_levels_at_gamma_ev": 2.441, "failures": [], "structure_from_the_learned_potential": {"cubic_cell_side_angstrom": 10.572, "positions_angstrom": {"Ga": [[7.399, 1.946, 4.184], [7.973, 6.549, 9.982], [1.731, 5.527, 9.286], [4.21, 3.014, 10.106], [5.989, 8.444, 8.586], [3.953, 5.423, 1.096], [2.46, 2.559, 4.652], [6.833, 4.838, 1.755]], "O": [[3.326, 7.951, 3.061], [4.359, 3.973, 6.708], [6.889, 4.66, 3.609], [0.458, 6.703, 3.703], [4.3, 6.024, 4.685], [0.025, 1.405, 7.321], [8.258, 6.053, 1.187], [1.193, 7.277, 8.807], [3.421, 0.559, 3.335], [0.837, 1.702, 4.358], [5.047, 3.818, 1.302], [5.946, 9.075, 4.922], [0.975, 4.277, 8.081], [3.171, 5.943, 8.036], [7.644, 2.144, 8.097], [8.444, 7.36, 4.486], [9.243, 4.042, 5.778], [5.173, 0.646, 8.04], [10.418, 4.287, 2.423], [6.417, 5.677, 6.253], [2.854, 9.352, 8.756], [8.657, 8.212, 9.862], [0.116, 2.782, 10.552], [8.189, 0.487, 0.149], [3.003, 9.521, 5.831], [5.487, 6.369, 1.452], [2.976, 9.818, 0.792], [0.229, 9.776, 9.693], [6.277, 1.384, 2.852], [2.969, 4.418, 10.348], [3.193, 7.115, 0.227], [4.084, 3.109, 3.95], [6.296, 6.676, 9.146], [4.763, 7.756, 7.314], [0.142, 9.651, 4.538], [2.62, 5.143, 2.316], [0.016, 0.449, 1.719], [0.322, 8.098, 1.25], [8.612, 5.055, 9.027], [5.347, 9.22, 10.131], [7.358, 9.409, 7.827], [2.928, 1.859, 9.284], [7.808, 3.469, 0.774], [1.811, 4.319, 4.889], [8.418, 9.61, 2.4], [8.288, 0.737, 5.353], [5.522, 3.844, 9.02], [5.769, 9.231, 2.328], [2.637, 1.608, 6.246], [1.794, 6.906, 5.823], [9.574, 6.931, 6.918], [6.414, 2.717, 5.529], [2.563, 2.291, 1.627], [0.65, 9.065, 6.938], [5.002, 1.419, 0.352], [8.925, 2.154, 3.215], [0.616, 5.473, 0.229]], "Sn": [[1.389, 3.835, 1.257], [2.413, 6.264, 3.962], [9.55, 9.536, 0.7], [4.464, 8.221, 1.325], [1.676, 8.512, 10.376], [5.141, 5.547, 7.882], [10.372, 7.783, 5.275], [4.477, 2.006, 2.317], [3.97, 0.154, 9.708], [1.028, 0.278, 5.964], [2.564, 8.029, 7.27], [5.355, 4.33, 4.922]], "Zn": [[7.264, 8.442, 3.414], [6.832, 0.071, 1.504], [9.636, 0.29, 3.503], [7.206, 9.95, 6.032], [4.108, 9.476, 4.058], [8.142, 5.548, 5.096], [3.988, 0.333, 6.649], [1.849, 0.446, 2.16], [9.496, 4.43, 0.141], [10.216, 6.372, 1.968], [5.746, 2.437, 7.37], [7.43, 3.444, 9.475], [9.243, 2.0, 1.243], [2.368, 4.557, 6.707], [9.835, 5.074, 7.417], [0.993, 2.259, 8.803], [7.663, 0.401, 8.893], [8.964, 2.216, 6.635], [5.486, 7.341, 5.484], [9.969, 8.361, 8.34], [10.258, 3.436, 4.154]]}}, "structure_relaxed_by_dft": {"cubic_cell_side_angstrom": 10.556, "positions_angstrom": {"Ga": [[7.398, 1.95, 4.182], [7.959, 6.545, 9.972], [1.717, 5.514, 9.256], [4.215, 3.01, 10.088], [5.986, 8.428, 8.573], [3.943, 5.428, 1.075], [2.484, 2.518, 4.625], [6.819, 4.835, 1.752]], "O": [[3.303, 7.938, 3.05], [4.342, 3.96, 6.696], [6.886, 4.657, 3.609], [0.437, 6.683, 3.698], [4.294, 6.023, 4.675], [0.036, 1.39, 7.304], [8.252, 6.054, 1.2], [1.179, 7.27, 8.791], [3.408, 0.591, 3.36], [0.841, 1.674, 4.347], [5.044, 3.82, 1.292], [5.914, 9.082, 4.924], [0.966, 4.248, 8.062], [3.155, 5.933, 8.008], [7.641, 2.136, 8.077], [8.406, 7.369, 4.492], [9.228, 4.03, 5.766], [5.188, 0.629, 8.041], [10.4, 4.274, 2.41], [6.406, 5.666, 6.249], [2.848, 9.339, 8.741], [8.638, 8.216, 9.862], [0.121, 2.775, 10.532], [8.176, 0.502, 0.142], [2.984, 9.5, 5.826], [5.486, 6.374, 1.44], [2.97, 9.809, 0.797], [0.236, 9.781, 9.68], [6.271, 1.385, 2.854], [2.962, 4.411, 10.316], [3.189, 7.11, 0.214], [4.092, 3.133, 3.924], [6.275, 6.654, 9.144], [4.751, 7.747, 7.305], [0.147, 9.622, 4.522], [2.618, 5.14, 2.306], [0.016, 0.456, 1.72], [0.319, 8.093, 1.248], [8.604, 5.048, 9.022], [5.341, 9.202, 10.125], [7.373, 9.371, 7.812], [2.929, 1.849, 9.27], [7.788, 3.467, 0.773], [1.798, 4.288, 4.86], [8.4, 9.605, 2.397], [8.298, 0.727, 5.342], [5.521, 3.836, 9.0], [5.74, 9.24, 2.332], [2.661, 1.591, 6.24], [1.777, 6.899, 5.808], [9.552, 6.907, 6.908], [6.395, 2.705, 5.525], [2.561, 2.292, 1.631], [0.631, 9.05, 6.933], [5.003, 1.404, 0.36], [8.922, 2.171, 3.216], [0.613, 5.472, 0.224]], "Sn": [[1.391, 3.835, 1.248], [2.398, 6.248, 3.958], [9.535, 9.541, 0.7], [4.452, 8.213, 1.326], [1.668, 8.503, 10.358], [5.123, 5.535, 7.872], [10.345, 7.771, 5.269], [4.481, 2.013, 2.31], [3.964, 0.149, 9.695], [1.043, 0.264, 5.95], [2.556, 8.001, 7.263], [5.352, 4.33, 4.919]], "Zn": [[7.241, 8.452, 3.409], [6.819, 0.087, 1.493], [9.623, 0.299, 3.512], [7.21, 9.925, 6.018], [4.091, 9.468, 4.048], [8.134, 5.541, 5.082], [4.011, 0.306, 6.637], [1.847, 0.452, 2.153], [9.481, 4.426, 0.164], [10.182, 6.369, 1.965], [5.737, 2.428, 7.36], [7.424, 3.431, 9.454], [9.231, 2.01, 1.252], [2.354, 4.496, 6.691], [9.813, 5.052, 7.409], [0.983, 2.226, 8.796], [7.636, 0.393, 8.876], [8.963, 2.208, 6.626], [5.486, 7.338, 5.479], [9.927, 8.357, 8.326], [10.285, 3.445, 4.16]]}}, "run_times": ["r²SCAN response to a field in our DFT code, 4 runs (96 to 103 atoms): 27 to 32 s each on one H100."]}